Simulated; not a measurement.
{"formula": "K3(CO3)F", "space_group": "R-3c", "property": "point defect", "of": {"defect": "Sr on K's site"}, "method": {"name": "HSE06 supercell at one k-point, with the atoms held where r²SCAN left them after a search in PBEsol, and corrected for its size", "program": "VASP 6.6.1, with our DFT code for the band gap and the permittivities, and pydefect 0.10.1 for the correction"}, "notes": ["Charges from +1 to −1 were calculated, in a supercell of 64 atoms whose images lie 10.1 Å apart. There, at one mean-value k-point, away from Γ, VASP relaxed eleven defect structures with PBEsol, and then, with r²SCAN, the best at each charge that the defect held. A relaxation stops, often at its first step in the second functional, once it is predicted to gain under 4 meV more in the first or 8 meV in the second, and that gain is counted. One that runs out of steps may have up to 50 meV left. The size correction (after Kumagai and Oba) uses a static permittivity of 6.0 to 6.6 by axis.", "Only the nearest neighbours are listed, so longer bonds may be left out.", "The remaining notes are on the crystal's structure and ground state.", "The gap in r²SCAN is typically 20 to 30% too narrow, by our tests."], "caution": "Some of these results are doubtful; see the notes after them.", "values": {"host_band_gap_eV": 5.87, "stable_charges": [1, 0], "further_charges_may_be_stable": true, "transition_levels": [{"charges": "+1/0", "above_valence_band_eV": null, "below_conduction_band_eV": null}]}, "structure": {"cell": {"a": 7.421, "c": 16.106}, "sites": [["K", "18e", 0.4305, 0, 0.25], ["C", "6a", 0, 0, 0.25], ["O", "18e", 0.8254, 0, 0.25], ["F", "6b", 0, 0, 0]], "relaxed_in": "r²SCAN", "starting_structure": "a measured one from the Crystallography Open Database"}, "ground_state": {"method": "r²SCAN", "program": "our DFT code", "energy_above_hull_meV_per_atom": 3, "magnetic_order": "none"}, "notes_on_the_results": {"notes": ["VASP then ran HSE06 on two of the defect's structures and on the perfect cell, with the atoms held. Those are the states that were stable in r²SCAN or might become so, and the hybrid hasn't tested any other charge. The valence-band top is the perfect cell's highest level, moved by r²SCAN's step from its k-point to the true top, and the gap of 5.9 eV is HSE06's by our DFT code.", "As the Fermi level rises through the gap, the defect's charge goes from +1 to 0. (+1/0) isn't settled: at a charge of 0, the study in r²SCAN, with self-interaction taken out, traps its electron, and the hybrid binds it less than that study does, and by under 0.6 eV if at all, on a structure from that study. It isn't known whether the defect can turn negative.", "Counting from the valence-band top, the study from r²SCAN's energies, in the same gap, has (+1/0) at 3.94 eV. That study's energy at a charge of 0 isn't plain r²SCAN's, whose self-interaction tends to spread a carrier. The trapped electron's energy is taken from its orbital, as calculated in the same structure without that carrier. Not all of that study's levels are settled.", "At a charge of +1, it has 2 F at 2.43 Å and 5 O at 2.54 to 2.71 Å, where K had 2 F at 2.58 Å and 5 O at 2.78 to 2.93 Å.", "With self-interaction taken out, the study in r²SCAN traps an electron 1.94 eV from the conduction-band bottom, at a charge of 0. Methods can differ by half an eV or more on such a carrier, even on one structure.", "These further numbers aren't settled. A state at a charge of 0 isn't counted, since a carrier is bound less than in r²SCAN with its self-interaction taken out. If it is counted, then by HSE06's own states, at +1 and 0, (+1/0) lies 0.39 eV below the conduction-band bottom.", "No starting structure put a second electron into the first one's distortion, so a state with two may lie lower than any here, which would deepen its level or add one.", "HSE06 often makes so wide a gap too narrow, by a few tenths of an eV or, in the widest, by over 2 eV, so levels may lie further from one edge or both than is given, and one just inside the true gap may be missed."], "on_the_method": {"known_error": "Twenty donors' levels were 0.13 eV from measured ones on average, but the eight deeper than 0.1 eV were 0.3 off and the worst 1.2."}}, "run_times": {"this_property": ["Our DFT code, r²SCAN single point (16 atoms, 50 k-points): 9 s on 4 vCPUs (AMD EPYC).", "Our DFT code, HSE06 single point (16 atoms, 3×3×3 k-mesh): 16 s on 16 vCPUs (AMD EPYC).", "Our DFT code, r²SCAN single point with band energies (16 atoms, 80 k-points, bands at 4 k-points): 12 s on 4 vCPUs (AMD EPYC).", "Our DFT code, r²SCAN DFPT Γ-point phonons, permittivity and Born charges with their ground state (16 atoms, 50 k-points, further k-points of its own for the field's response): 29 s on 16 vCPUs (AMD EPYC).", "pydefect, finite-size charge corrections, 15 runs: 2 to 3 s each on 4 vCPUs, summing to 34 s.", "Its runs, timed or not, include those on the perfect crystal, and the semilocal search for the defect's structures."]}}